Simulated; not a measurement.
{"formula": "TaNbVRu", "space_group": "P4mm", "property": "plasma frequency and Fermi velocity", "method": {"name": "r²SCAN", "program": "The DFT code and BoltzTraP2 26.3.1", "known_error": "In our tests on 28 metals, its plasma frequencies missed the measured ones by 13% in the median and were mostly too high, most of all in the magnets Fe and FeSn, at 1.7 and 2.6 times the measured."}, "notes": ["BoltzTraP2 interpolated the bands from 726 irreducible k-points. The sums over the Fermi surface are at 300 K, without spin–orbit coupling. The plasma frequency is Drude's, unscreened. All electrons are taken to have one mean free path λ, which isn't calculated. Correlations that make electrons heavier are left out."], "structure": {"cell": {"a": 3.135, "c": 6.357}, "sites": [["Ta", "1a", 0, 0, 0], ["Nb", "1a", 0, 0, 0.4923], ["V", "1b", 0.5, 0.5, 0.2469], ["Ru", "1b", 0.5, 0.5, 0.7484]], "relaxed_in": "r²SCAN", "starting_structure": "a calculated one from the Alexandria database"}, "values": {"plasma_frequency_eV": 5.08, "rms_fermi_velocity_1e5_m_per_s": 5.82, "resistivity_times_mean_free_path_1e-16_ohm_m2": 11.6, "lowest_plasma_frequency_eV": 4.32, "highest_plasma_frequency_eV": 5.43, "resistivity_times_mean_free_path_along_best_axis_1e-16_ohm_m2": 10.2, "resistivity_times_mean_free_path_along_worst_axis_1e-16_ohm_m2": 15.8}, "ground_state": {"method": "r²SCAN", "program": "dft", "energy_above_hull_meV_per_atom": 16, "magnetic_order": "none"}, "notes_on_the_results": {"notes": ["The plasma frequency is 5.43 eV in the ab plane and 4.32 along c, with a root mean square of 5.08. On their own k-mesh, these sums have 0.46 states per eV and atom at the Fermi level.", "The resistivity times λ is 10.2 × 10⁻¹⁶ Ω m² in the ab plane and 15.8 along c, with a harmonic mean of 11.6."]}, "run_times": {"this_property": ["r²SCAN single point with band energies, 5 runs (4 atoms, 726 k-points): from 10 s (bands at 126 k-points) to 20 s (bands at 726 k-points) on 4 vCPUs (AMD EPYC), summing to 75 s.", "BoltzTraP2, band interpolation and Boltzmann transport, 3 runs (4 atoms, 4 bands): from 6 s (126 irreducible k-points) to 8 s (726 irreducible k-points) on 4 vCPUs (Intel Xeon), summing to 20 s.", "Together these used 6.3 vCPU-minutes."]}}